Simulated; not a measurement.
{"material": "amorphous SiO₂/largely crystalline HfO₂ with an oxide layer of Ra", "family": "dipole layers between amorphous silica and largely crystalline hafnia", "design": {"dopant": "Ra", "codopant": null, "share": 50}, "added_cations_1e14_per_cm2": {"Ra": 7.26}, "method": "Learned potentials made this structure. NEP89 quenched the two films, and PET-MAD relaxed them, and then, with every mass set to 25 u, melted the middle of the stack at 5000 K, held it at 3200 K for 4.5 ps, cooled it to 1400 K in 9 ps and then to 100 K, and relaxed it. r²SCAN at 500 eV (PAW, Γ point, dipole correction) then relaxed it for up to 12 steps, towards 0.12 eV/Å. Atoms tagged 0 stayed where the potentials put them, and those tagged 2 moved as one body. The undoped stacks' and crystalline oxides' values were calculated beforehand in the DFT code, with the same PAW files. A threshold shift is the vacuum step of a blank, which is the same stack with a layer of HfO₂, less this stack's.", "check_against_measurements": "This method missed its check: for six elements, differences between mean shifts were 0.32 V off, where 0.25 was allowed and predicting no change gives 0.44. That supports a large change's direction, and not its size. The other quantities are unchecked. No measured shift was compared for Ra.", "limits": "There is no silicon channel, gate metal or fixed charge, and the layer was put at the interface by hand. The potentials have no explicit long-range electrostatics. PET-MAD's energies favour large dipoles more than r²SCAN's do, so it probably exaggerates differences between layers. The slab's free faces can set its gap. The melt's height is fixed by an assumed volume for each oxide, which the added thickness mostly repeats.", "note": "This is one small glass. Its step scatters from glass to glass by 0.6 to 1.2 V, depending on the layer, so only the mean of many is a prediction. A state's shares are as the DFT code divides it among the atoms, and another division would give other shares.", "zero_of_the_shifts": "The blank only adds HfO₂ to HfO₂, which should shift nothing, yet its vacuum step lies 0.26 ± 0.05 V from that of the stack with no layer, for an unknown cause. So the zero of these shifts is unsure by about that much, and those from the blank were mostly more negative than the measured ones.", "threshold_shift_of_all_cells_V": {"mean": -1.057, "standard_error": 0.083, "cells": 127, "mean_from_the_stack_with_no_layer": -0.793}, "r2SCAN": {"vacuum_step_hafnia_less_silica_eV": 0.505, "slab_gap_eV": 3.112, "highest_filled_state_shares": {"Si": 0.0, "O": 0.95, "Hf": 0.05, "Ra": 0.0}, "lowest_empty_state_shares": {"Si": 0.07, "O": 0.58, "Hf": 0.04, "Ra": 0.31}, "threshold_shift_V": -2.338, "largest_force_left_eV_per_angstrom": 0.068, "dopants": {"Ra": {"effective_coordination_number": 6.0, "oxygen_bond_angstrom": 2.808, "share_of_its_oxygens_on_Si": 0.57, "share_of_its_oxygens_on_Hf": 0.47}}, "Si_O_Si_bridges": 43, "oxygens_on_one_Si": 10, "O_O_bonds": 0}, "structure_from_the_learned_potentials": {"cell_angstrom": [10.5, 10.5, 30.0], "elements": "Si O O O O Si O Si O O O O O O O O Si O O O O Si Si O Si Si Si Si O O O O O O O O O Si O O O Si Si O O O Si O Si Si Si Si O O Si O O O O O O O Si Si O O Si Si O Si O O Hf O O O Hf O O Hf O Hf Hf Hf O O O Hf Hf Hf O O O O O O O O O O O Hf O Hf Hf O O O Hf Hf O Hf O Hf O O O O O Hf Hf O O O O O Hf O O O O Hf Hf O Hf O O O O O O O Hf Hf Ra O Ra O Ra O O Ra Ra O O O Ra O Ra Ra", "tags": "1111100110011010000000000111011101111111110010011001101101101011000000012121111111212112121212121221222211211111112122222122211122122111222212221111111111111111", "positions_angstrom": [[2.529, 9.684, 10.948], [6.57, 4.269, 11.689], [8.395, 7.409, 12.909], [2.537, 8.012, 10.992], [3.931, 10.289, 10.386], [8.188, 0.898, 6.761], [1.486, 5.811, 5.112], [6.604, 4.807, 15.553], [0.044, 7.284, 11.294], [5.612, 6.841, 7.109], [10.018, 4.666, 8.372], [8.27, 3.34, 9.921], [9.852, 5.268, 12.821], [2.063, 1.444, 7.732], [8.665, 9.322, 10.434], [3.98, 1.221, 5.784], [5.26, 0.381, 6.354], [0.76, 6.857, 7.428], [5.217, 0.581, 7.955], [10.128, 4.132, 5.865], [8.543, 2.496, 7.088], [6.962, 6.324, 7.907], [1.515, 7.2, 6.022], [6.756, 0.891, 5.949], [4.861, 9.972, 9.063], [1.524, 6.748, 10.965], [9.595, 2.488, 10.308], [6.798, 10.254, 14.211], [9.312, 0.175, 5.787], [2.161, 10.135, 12.468], [8.465, 5.874, 10.702], [1.807, 5.516, 12.065], [3.102, 7.544, 6.235], [0.838, 0.38, 14.656], [5.307, 0.27, 14.508], [8.907, 7.452, 15.596], [6.245, 9.428, 9.695], [0.65, 4.328, 12.361], [1.415, 10.327, 9.973], [10.356, 1.742, 9.111], [6.52, 5.399, 9.204], [7.829, 7.402, 14.444], [1.259, 4.335, 5.826], [4.125, 8.691, 8.37], [1.642, 5.868, 9.635], [7.865, 5.227, 7.042], [2.407, 1.551, 6.102], [5.831, 3.643, 14.744], [9.262, 6.514, 11.908], [0.943, 5.465, 8.249], [9.067, 4.085, 7.121], [7.725, 9.181, 9.088], [6.747, 8.622, 14.507], [0.387, 9.993, 7.651], [8.809, 10.245, 11.77], [10.028, 9.732, 12.685], [1.448, 0.438, 5.406], [7.443, 10.383, 12.671], [6.836, 6.086, 14.492], [7.754, 7.709, 8.34], [9.125, 1.32, 11.362], [8.077, 10.421, 8.106], [7.392, 4.67, 10.396], [0.935, 9.692, 13.562], [0.643, 8.482, 5.469], [5.111, 9.277, 6.03], [0.287, 9.986, 6.028], [4.492, 8.036, 6.913], [2.027, 2.975, 5.368], [0.948, 0.635, 8.653], [1.867, 4.512, 7.329], [0.17, 3.468, 11.073], [8.522, 9.687, 23.349], [3.519, 6.2, 21.176], [4.641, 9.68, 24.835], [6.122, 2.697, 21.202], [10.241, 0.925, 20.751], [3.702, 0.758, 19.145], [8.987, 8.374, 19.068], [3.702, 4.675, 16.958], [6.04, 9.517, 20.762], [4.899, 7.838, 20.835], [0.687, 0.926, 24.446], [2.3, 9.691, 19.667], [7.406, 0.938, 23.066], [8.888, 6.224, 21.138], [8.788, 9.725, 21.232], [5.938, 0.933, 24.46], [10.256, 4.46, 20.725], [3.279, 6.171, 23.355], [3.547, 9.71, 21.261], [1.832, 9.673, 24.874], [1.226, 4.458, 19.104], [4.641, 6.175, 24.837], [1.25, 8.276, 14.234], [1.833, 6.17, 24.874], [2.631, 6.28, 17.334], [7.086, 6.187, 24.888], [1.836, 2.672, 24.873], [3.067, 2.785, 17.244], [4.691, 4.43, 22.872], [0.689, 7.924, 24.451], [4.687, 0.928, 22.874], [0.688, 4.423, 24.45], [2.324, 2.635, 19.332], [0.871, 2.644, 20.829], [4.644, 2.682, 24.829], [8.89, 2.621, 21.309], [7.619, 2.666, 19.772], [10.112, 7.927, 20.729], [8.01, 4.297, 16.09], [4.944, 0.941, 20.774], [6.24, 3.891, 18.974], [2.288, 6.236, 19.471], [9.934, 0.938, 22.862], [3.717, 4.588, 19.117], [9.938, 7.932, 22.867], [4.691, 7.923, 22.877], [9.891, 9.687, 24.82], [5.938, 4.433, 24.462], [8.524, 6.186, 23.355], [5.998, 6.247, 20.437], [7.409, 7.935, 23.069], [7.087, 2.684, 24.882], [7.084, 9.684, 24.879], [1.162, 0.838, 19.051], [5.055, 4.415, 20.652], [6.388, 1.063, 19.298], [2.16, 0.923, 23.058], [9.892, 6.181, 24.828], [3.179, 4.742, 15.054], [8.522, 2.687, 23.351], [3.277, 9.674, 23.356], [0.832, 9.695, 21.038], [7.565, 9.806, 19.478], [3.761, 8.074, 19.177], [9.936, 4.435, 22.866], [2.165, 7.922, 23.065], [7.409, 4.44, 23.071], [2.161, 4.423, 23.06], [3.577, 2.661, 20.992], [9.894, 2.683, 24.822], [5.94, 7.93, 24.464], [3.277, 2.675, 23.352], [5.719, 1.619, 16.92], [9.0, 4.075, 19.226], [8.398, 2.768, 13.816], [8.867, 0.953, 19.168], [4.617, 8.28, 16.62], [1.187, 8.033, 19.088], [7.843, 0.534, 15.19], [0.749, 6.01, 15.444], [2.872, 1.945, 14.506], [5.573, 5.494, 16.656], [0.847, 6.237, 20.877], [0.972, 3.447, 13.613], [7.758, 6.099, 18.411], [6.653, 9.262, 17.764], [4.621, 5.402, 12.877], [9.787, 9.892, 16.715]]}, "structure_after_r2SCAN": {"cell_angstrom": [10.5, 10.5, 30.0], "elements": "Si O O O O Si O Si O O O O O O O O Si O O O O Si Si O Si Si Si Si O O O O O O O O O Si O O O Si Si O O O Si O Si Si Si Si O O Si O O O O O O O Si Si O O Si Si O Si O O Hf O O O Hf O O Hf O Hf Hf Hf O O O Hf Hf Hf O O O O O O O O O O O Hf O Hf Hf O O O Hf Hf O Hf O Hf O O O O O Hf Hf O O O O O Hf O O O O Hf Hf O Hf O O O O O O O Hf Hf Ra O Ra O Ra O O Ra Ra O O O Ra O Ra Ra", "tags": "1111100110011010000000000111011101111111110010011001101101101011000000012121111111212112121212121221222211211111112122222122211122122111222212221111111111111111", "positions_angstrom": [[2.555, 9.676, 10.922], [6.516, 4.234, 11.663], [8.529, 7.603, 12.833], [2.569, 8.011, 10.904], [3.943, 10.318, 10.353], [8.188, 0.898, 6.761], [1.486, 5.811, 5.112], [6.792, 5.017, 15.539], [0.052, 7.266, 11.116], [5.612, 6.841, 7.109], [10.018, 4.666, 8.372], [8.311, 3.413, 9.903], [9.874, 5.344, 12.793], [2.063, 1.444, 7.732], [8.692, 9.38, 10.426], [3.98, 1.221, 5.784], [5.26, 0.381, 6.354], [0.76, 6.857, 7.428], [5.217, 0.581, 7.955], [10.128, 4.132, 5.865], [8.543, 2.496, 7.088], [6.962, 6.324, 7.907], [1.515, 7.2, 6.022], [6.756, 0.891, 5.949], [4.861, 9.972, 9.063], [1.556, 6.742, 10.935], [9.631, 2.548, 10.307], [6.895, 10.344, 14.2], [9.312, 0.175, 5.787], [2.266, 10.143, 12.427], [8.364, 5.941, 10.754], [1.845, 5.525, 12.034], [3.102, 7.544, 6.235], [1.136, 0.163, 14.725], [5.407, 0.351, 14.518], [9.014, 7.532, 15.532], [6.248, 9.417, 9.674], [0.664, 4.382, 12.38], [1.438, 10.326, 9.945], [10.382, 1.774, 9.097], [6.514, 5.393, 9.181], [7.952, 7.501, 14.366], [1.259, 4.335, 5.826], [4.125, 8.691, 8.37], [1.702, 5.855, 9.593], [7.865, 5.227, 7.042], [2.407, 1.551, 6.102], [5.865, 3.832, 14.934], [9.295, 6.582, 11.874], [0.943, 5.465, 8.249], [9.067, 4.085, 7.121], [7.743, 9.184, 9.109], [6.858, 8.708, 14.486], [0.387, 9.993, 7.651], [8.87, 10.314, 11.772], [10.143, 9.88, 12.642], [1.448, 0.438, 5.406], [7.491, 10.455, 12.637], [7.019, 6.138, 14.305], [7.754, 7.709, 8.34], [9.136, 1.389, 11.332], [8.077, 10.421, 8.106], [7.365, 4.69, 10.41], [1.058, 9.622, 13.504], [0.643, 8.482, 5.469], [5.111, 9.277, 6.03], [0.287, 9.986, 6.028], [4.492, 8.036, 6.913], [2.027, 2.975, 5.368], [0.948, 0.635, 8.653], [1.867, 4.512, 7.329], [0.203, 3.529, 11.062], [9.04, 9.923, 23.315], [4.003, 6.413, 21.142], [5.16, 9.916, 24.801], [6.614, 2.953, 21.168], [10.72, 1.161, 20.701], [4.192, 0.983, 19.107], [9.447, 8.561, 19.06], [4.002, 4.88, 16.826], [6.516, 9.723, 20.747], [5.368, 8.047, 20.804], [1.206, 1.162, 24.412], [2.756, 9.924, 19.662], [7.925, 1.174, 23.032], [9.387, 6.446, 21.12], [9.28, 9.965, 21.204], [6.457, 1.169, 24.426], [10.711, 4.698, 20.669], [3.798, 6.407, 23.321], [4.036, 9.951, 21.23], [2.351, 9.909, 24.84], [1.675, 4.671, 19.087], [5.16, 6.411, 24.803], [1.261, 8.093, 13.891], [2.352, 6.406, 24.84], [2.936, 6.465, 17.266], [7.605, 6.423, 24.854], [2.355, 2.908, 24.839], [3.382, 2.989, 17.204], [5.21, 4.666, 22.838], [1.208, 8.16, 24.417], [5.206, 1.164, 22.84], [1.207, 4.659, 24.416], [2.772, 2.88, 19.306], [1.344, 2.88, 20.811], [5.163, 2.918, 24.795], [9.368, 2.856, 21.265], [8.092, 2.903, 19.723], [10.595, 8.146, 20.685], [8.215, 4.476, 15.988], [5.427, 1.171, 20.736], [6.672, 4.089, 18.911], [2.762, 6.468, 19.406], [10.453, 1.174, 22.828], [4.162, 4.824, 19.024], [10.457, 8.168, 22.833], [5.21, 8.159, 22.843], [10.41, 9.923, 24.786], [6.456, 4.669, 24.428], [9.043, 6.422, 23.321], [6.472, 6.477, 20.392], [7.928, 8.171, 23.035], [7.606, 2.92, 24.848], [7.602, 9.92, 24.845], [1.644, 1.071, 19.052], [5.519, 4.645, 20.568], [6.876, 1.276, 19.298], [2.679, 1.159, 23.024], [10.411, 6.417, 24.794], [3.263, 4.899, 14.996], [9.041, 2.923, 23.317], [3.796, 9.91, 23.322], [1.317, 9.93, 21.037], [8.035, 10.026, 19.476], [4.203, 8.268, 19.167], [10.454, 4.671, 22.832], [2.683, 8.158, 23.031], [7.928, 4.676, 23.037], [2.679, 4.659, 23.026], [4.071, 2.902, 20.944], [10.413, 2.919, 24.788], [6.459, 8.166, 24.43], [3.796, 2.911, 23.318], [6.004, 1.748, 16.966], [9.463, 4.311, 19.164], [8.295, 2.918, 13.681], [9.344, 1.173, 19.125], [4.989, 8.516, 16.659], [1.649, 8.284, 19.081], [7.961, 0.653, 15.111], [0.829, 6.01, 15.462], [2.994, 2.022, 14.561], [5.841, 5.859, 16.589], [1.334, 6.464, 20.819], [0.953, 3.488, 13.629], [8.139, 6.345, 18.318], [7.157, 9.444, 17.772], [4.658, 5.596, 12.926], [9.914, 9.943, 16.658]]}, "run_times": ["melt and quench of 2 cells with the learned potential PET-MAD, 64 runs (160 atoms): 1,939 to 7,159 s each on 4 vCPUs (AMD EPYC, Intel Xeon).", "r²SCAN relaxation, 127 runs (160 atoms): 325 to 2,593 s each on 16 vCPUs (AMD EPYC, Intel Xeon).", "HSE06 single point, 4 runs (160 atoms): 514 to 801 s each on 16 vCPUs (AMD EPYC, Intel Xeon)."]}